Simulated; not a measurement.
{"kind": "a ferroelectric domain wall", "material": "PbTiO₃", "phase": "the tetragonal perovskite (P4mm), whose non-polar parent is cubic", "condition": "a bulk crystal strained across its polar axis, by +2% in both directions, with c relaxed, as in a film", "wall": "180° wall on (110)", "method": "Plane-wave PAW DFT at 0 K, with no applied field and no zero-point energy, in the DFT code, whose builds are named with the runs below. The main method is r²SCAN+rVV10, on whose forces the structures were relaxed. The periodic cell has 55 sites and two walls, and is 31 Å long. The learned potential PET-MAD proposed some starts and steps.", "lab_check": "No measured barrier or binding energy was found, nor any directly measured wall energy, so those are unchecked. The check on walls' widths was missed. In the main method PbTiO₃'s 90° wall has a width 2ξ of 3.5 Å, against 10 to 15 Å imaged at room temperature (65 to 77% less), and its energy of 70 mJ/m² is 40% above an estimate from those images (both as quoted in arXiv:cond-mat/0109257). Its 180° wall on SrTiO₃'s lattice goes from −90% to +90% in 1.4 cells, against 2 to 3 (arXiv:2209.01912). BaTiO₃'s 90° wall couldn't be compared, since its unstrained tetragonal phase is unstable at 0 K. PbTiO₃'s c/a is 1.086 in the main method and 1.167 in plain r²SCAN, against 1.064 at room temperature (2 and 10% more; doi:10.1107/S2052520616005114). Fe paired with an oxygen vacancy pins walls more than Nb does, as the hardening of PZT suggests (PMC5458888).", "the_same_wall_relaxed_in_other_methods_on_their_own_lattices": {"doubts": ["Some of these results are doubtful; see the notes after them."], "wall_energy_mJ_per_m2": {"r²SCAN": 199.6, "PBEsol": 114.1}, "barrier_to_one_step_mJ_per_m2": {"r²SCAN": 128.4, "PBEsol": 23.1}, "notes_on_the_results": {"doubts": ["In r²SCAN+rVV10 there is no value, since the domains didn't keep their structure.", "In PBEsol: Another start fell lower, by changing the domains themselves."]}}, "no_result": "On relaxing in r²SCAN+rVV10, the domains didn't keep their structure. The wall or the domains' own phase may be unstable, or the wall too thick for this cell.", "run_times": ["r²SCAN+rVV10 relaxation of the unit cell, with starts or steps proposed by the learned potential PET-MAD, and its Berry phases, 2 runs (5 atoms): 31 to 39 s each on 8 vCPUs (AMD EPYC).", "r²SCAN+rVV10 relaxations and elastic bands of a clean wall in the DFT code, with starts or steps proposed by the learned potential PET-MAD (55 atoms): 681 s on 8 vCPUs (AMD EPYC).", "r²SCAN relaxation of the unit cell, with starts or steps proposed by the learned potential PET-MAD, and its Berry phases, 2 runs (5 atoms): 30 to 49 s each on 8 vCPUs (AMD EPYC).", "r²SCAN relaxations and elastic bands of a clean wall in the DFT code, with starts or steps proposed by the learned potential PET-MAD (55 atoms): 1,047 s on 8 vCPUs (AMD EPYC).", "r²SCAN single points, with a search for lower electronic states (55 atoms): 145 s on 16 vCPUs (AMD EPYC).", "PBEsol relaxation of the unit cell, with starts or steps proposed by the learned potential PET-MAD, and its Berry phases, 2 runs (5 atoms): 22 to 38 s each on 8 vCPUs (AMD EPYC).", "PBEsol relaxations and elastic bands of a clean wall in the DFT code, with starts or steps proposed by the learned potential PET-MAD (55 atoms): 826 s on 8 vCPUs (AMD EPYC).", "PBEsol single points, with a search for lower electronic states (55 atoms): 77 s on 8 vCPUs (AMD EPYC)."]}